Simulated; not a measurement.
{"formula": "Ag2HgI4", "space_group": "I-4", "property": "second-order optical susceptibility", "method": {"name": "r²SCAN perturbation theory to third order, for the electrons at low frequency with the ions held, on the structure from r²SCAN+rVV10", "program": "The DFT code, with our own scripts for the figures over directions", "known_error": "In our tests on 17 crystals with gaps over 1.5 eV in r²SCAN, a main entry was typically 15% from the one measured with infrared light and at worst 3 times it, in NaNO₂, and small entries were far rougher."}, "notes": ["The response has local fields but no excitons, and keeps r²SCAN's own gap, which is about 1.6 eV on its k-mesh, though a mesh can miss the band edges.", "d is half of χ⁽²⁾, in Voigt's notation with x, y and z along a, b and c. Symmetry, and Kleinman's at low frequency, gives the entries that aren't listed, and all change sign in the inverted crystal.", "A powder's d is Kurtz and Perry's root mean square over orientations, which ignores phase matching. The largest d is a size, without its sign.", "The tests that give the known error had no compound of Hg.", "The values leave out spin–orbit coupling.", "The remaining notes are on the crystal's structure and ground state.", "r²SCAN+rVV10 puts Cu's and Ag's filled d levels too high, so such a compound's gap is typically 1 to 2 eV too narrow, and can close.", "With spin–orbit coupling a gap in r²SCAN+rVV10 is usually too narrow, so it needn't be nearer the real one than the gap without."], "values": {"powder_d_pm_per_V": 26.5, "largest_d_with_pump_and_harmonic_polarised_alike_pm_per_V": 36.1, "light_polarised_for_that_d": "at θ = 55° from z and φ = −40° from x", "d_pm_per_V": {"d14": 30.9, "d31": -5.29}, "refractive_indices_for_light_polarised": {"across c": 2.29, "along c": 2.284}, "miller_ratio_pm_per_V": 0.348}, "structure": {"cell": {"a": 6.344, "c": 12.636}, "sites": [["Ag", "2a", 0, 0, 0], ["Ag", "2c", 0, 0.5, 0.25], ["Hg", "2b", 0, 0, 0.5], ["I", "8g", 0.23, 0.2703, 0.635]], "relaxed_in": "r²SCAN+rVV10", "starting_structure": "a measured one from the Crystallography Open Database"}, "ground_state": {"method": "r²SCAN+rVV10", "program": "dft", "energy_above_hull_meV_per_atom": 5, "magnetic_order": "none"}, "notes_on_the_results": {"notes": ["Miller's ratio is the powder's d over the cube of the mean linear susceptibility. The run bounds its own numerical error at 0.02 pm/V in an entry of d."]}, "run_times": {"this_property": ["r²SCAN DFPT Raman tensors and χ⁽²⁾ with their ground state (7 atoms, 4×4×4 k-mesh, 6×6×6 k-mesh for the density and further k-points of its own for the field's response): 4.8 min on 16 vCPUs (AMD EPYC)."]}}